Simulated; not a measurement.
{"formula": "Hf6Rh7Al16", "space_group": "Fm-3m", "property": "electric field gradients and quadrupole couplings", "method": {"name": "r²SCAN", "program": "dft", "known_error": "In our tests on 74 crystals, 83 quadrupole couplings of various elements lay typically 10% from the measured ones, and within 25% four times in five, though small ones can be far off."}, "notes": ["The gradients are for atoms at rest. Vzz is the tensor's principal value of largest size. A coupling is the size of eQVzz/h, for the isotope's tabulated quadrupole moment Q (Stone, IAEA, INDC(NDS)-0833, 2021). A site's number counts its element's sites in the structure's order.", "Spin–orbit coupling is left out, which can move the gradients at and beside Hf. In our tests it moved some heavy elements' by next to nothing, and Bi's in Bi₂Se₃ by over half."], "caution": "Some of these results are doubtful; see the notes after them.", "structure": {"cell": {"a": 12.216}, "sites": [["Hf", "24e", 0.3137, 0, 0], ["Rh", "4a", 0, 0, 0], ["Rh", "24d", 0, 0.25, 0.25], ["Al", "32f", 0.1195, 0.1195, 0.1195], ["Al", "32f", 0.3369, 0.3369, 0.3369]], "relaxed_in": "r²SCAN", "starting_structure": "a calculated one from the Materials Project"}, "values": {"sites": {"Hf": {"Vzz_1e21_V_per_m2": 20.1, "asymmetry": 0.0, "isotope": "177Hf", "quadrupole_coupling_size_MHz": 1634, "highest_NQR_line_MHz": 350}, "Rh1": {"Vzz_1e21_V_per_m2": 0.0}, "Rh2": {"Vzz_1e21_V_per_m2": -6.54, "asymmetry": 0.51}, "Al1": {"Vzz_1e21_V_per_m2": -0.15, "asymmetry": 0.0, "Vzz_axis": "along ⟨111⟩ (towards a neighbouring Rh)", "isotope": "27Al", "quadrupole_coupling_size_MHz": 0.525, "highest_NQR_line_MHz": 0.157}, "Al2": {"Vzz_1e21_V_per_m2": 1.71, "asymmetry": 0.0, "Vzz_axis": "along ⟨111⟩", "isotope": "27Al", "quadrupole_coupling_size_MHz": 6.05, "highest_NQR_line_MHz": 1.81}}}, "ground_state": {"method": "r²SCAN", "program": "dft", "energy_above_hull_meV_per_atom": 0, "magnetic_order": "none"}, "notes_on_the_results": {"notes": ["At Al1, a coarser mesh of k-points changes the gradient by 9%.", "By Löwdin's projections, Al1's p orbital along the axis of Vzz holds 0.71 electrons, and the two across it 0.77 each on average; Al2's p orbital along the axis of Vzz holds 0.75 electrons, and the two across it 0.79 each on average. These counts move charge from anions to cations, so they compare only between sites with like neighbours, and to about 0.03 electron. In our tests an imbalance of under 0.2 electron followed the gradient poorly.", "At Hf and Rh2, a coarser mesh of k-points may change the gradient by up to a quarter, or by 0.04 × 10²¹ V/m² where it is small."]}, "run_times": {"this_property": ["r²SCAN single point with electric field gradients (29 atoms, 6×6×6 k-mesh): 12 s on 16 vCPUs (AMD EPYC).", "r²SCAN single point with electric field gradients (29 atoms, 5×5×5 k-mesh): 23 s on 4 vCPUs (AMD EPYC).", "r²SCAN single point (29 atoms, 6×6×6 k-mesh): 15 s on 16 vCPUs (AMD EPYC).", "Together these used 8.7 vCPU-minutes."]}}